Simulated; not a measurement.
{"formula": "Rb3CdZn2F9", "space_group": "P-3m1", "property": "band gap", "method": {"name": "HSE06, without phonons or spin–orbit coupling, but for the values that name the coupling", "program": "dft"}, "notes": ["HSE06's band edges were sought on its k-mesh, at points where the ground state's bands lie at or near their edges, and where its own levels pointed to a narrower gap. So a place that symmetry doesn't fix is usually taken from those bands, and is only rough.", "Coordinates of k are in the reciprocal axes of the conventional cell."], "values": {"band_gap_eV": 5.88, "gap_type": "indirect", "valence_top_at": "A", "conduction_bottom_at": "Γ", "least_direct_gap_eV": 6.27, "least_direct_gap_at": "near k = (0.06, 0, 0.11)", "band_gap_with_spin_orbit_eV": 5.88}, "structure": {"cell": {"a": 5.939, "c": 7.294}, "sites": [["Rb", "1a", 0, 0, 0], ["Rb", "2d", "1/3", "2/3", 0.3316], ["Cd", "1b", 0, 0, 0.5], ["Zn", "2d", "1/3", "2/3", 0.8436], ["F", "3e", 0.5, 0, 0], ["F", "6i", 0.1742, 0.8258, 0.6788]], "relaxed_in": "r²SCAN", "starting_structure": "a calculated one from the Alexandria database"}, "ground_state": {"method": "r²SCAN", "program": "dft", "energy_above_hull_meV_per_atom": 1, "band_gap_eV": 4.3, "magnetic_order": "none"}, "notes_on_the_results": {"notes": ["Spin–orbit coupling doesn't change the gap in r²SCAN on this structure, and so is taken not to change HSE06's."], "on_the_method": {"known_error": "In our tests on ten ionic halides to which it gave 4 to 6 eV, HSE06 was 1.1 to 2.6 eV narrower than the measured band gap."}}, "run_times": {"this_property": ["HSE06 single point with band energies (15 atoms, 36 k-points, bands at 3 k-points): 32 s on 16 vCPUs (Intel Xeon).", "r²SCAN+SOC single point with band energies (15 atoms, 4×4×4 k-mesh, with a search for the band edges over many further k-points): 29 s on 16 vCPUs (Intel Xeon).", "Together these used 16 vCPU-minutes.", "Of these, the runs added for a study of the band edges with spin–orbit coupling (methods run: r²SCAN+SOC) used 7.7 vCPU-minutes.", "A calculation may also rest on runs that weren't added for it."]}}